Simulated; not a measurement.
{"formula": "NaLi2AuO2", "space_group": "Pnnm", "property": "spin–orbit splittings at the band edges", "method": {"name": "r²SCAN with spin–orbit coupling", "program": "dft", "known_error": "In our tests on 11 semiconductors with no atom heavier than tellurium, r²SCAN's split-off energies were typically 5% under the measured ones (in Carrier and Wei, arXiv:cond-mat/0403409), while its gaps are usually too narrow, and its spin splittings have had only one test against measurement (Sakano et al., arXiv:1205.3005)."}, "notes": ["The bands, and so the gap, were made self-consistent with spin–orbit coupling, with no atom moved.", "The crystal has an inversion, which with time reversal keeps every level twofold, so no band's spins are split.", "Coordinates of k are in the reciprocal axes of the conventional cell.", "The remaining notes are on the crystal's structure and ground state.", "In our tests on compounds of Rh, Ir, Pd, Pt or Au with oxygen or a halogen, the gap in r²SCAN was typically 30 to 50% narrower than HSE06's, which may itself be too wide.", "With spin–orbit coupling a gap in r²SCAN is usually too narrow, so it needn't be nearer the real one than the gap without."], "structure": {"cell": {"a": 4.886, "b": 9.166, "c": 3.275}, "sites": [["Na", "2a", 0, 0, 0], ["Li", "4g", 0.3743, 0.2364, 0], ["Au", "2c", 0, 0.5, 0], ["O", "4g", 0.2866, 0.6592, 0]], "relaxed_in": "r²SCAN", "starting_structure": "a calculated one, made by putting other elements into a structure from the Materials Project or the Crystallography Open Database and relaxing it with the learned potential PET-OMat"}, "values": {"r²SCAN_gap_without_the_coupling_eV": 2.8, "r²SCAN_gap_with_the_coupling_eV": 2.69, "valence_top_at": "zone-boundary point k = (0, 0.5, 0.5)", "conduction_bottom_at": "near k = (0, 0.29, 0)", "valence_spin_splitting_meV": 0, "valence_spin_splitting_coefficient_α_eV_Å": 0, "conduction_spin_splitting_meV": 0, "conduction_spin_splitting_coefficient_α_eV_Å": 0}, "ground_state": {"method": "r²SCAN", "program": "dft", "energy_above_hull_meV_per_atom": 15, "magnetic_order": "none"}, "notes_on_the_results": {"notes": ["Without the coupling, the valence edge at Γ has three levels within 250 meV. With it, the second pair of levels there lies 170 meV lower than the first, and the third 404 meV lower. The closest fit to one threefold level has a split-off energy of 271 meV. That doesn't count as a value, since without the coupling another level lies 403 meV lower, and the coupling here may be strong enough to mingle the two.", "Without the coupling, the conduction edge isn't a threefold level that lies clear of the other bands, so it gets no split-off energy."]}, "run_times": {"this_property": ["r²SCAN+SOC single point with band energies (12 atoms, 64 k-points, with a search for the band edges over many further k-points): 15 s on 16 vCPUs (Intel Xeon)."]}}